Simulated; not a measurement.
{"film": "amorphous In–Ga–Sn–Zn oxide (In:Ga:Sn:Zn = 2:1:1:2)", "defect": "one added H", "series": "Added H atoms in amorphous In–Ga–Sn–Zn oxide (In:Ga:Sn:Zn = 2:1:1:2), from site to site", "method": "Plane-wave PAW DFT in our DFT code, at the one k-point (¼, ¼, ¼) and at the film's own fixed lattice. r²SCAN found the structures, with the middle of a smooth cutoff at 330 eV in the searches and then at 540 eV. HSE06, DD-PBE0 and HISS are single points at those structures, at 510 eV. DD-PBE0 has 1/ε∞ = 0.259 of exact exchange, by the film's calculated ε∞, and HISS is a double range-separated hybrid. An even number of electrons was relaxed without spin, and then tested for a lower magnetic state in r²SCAN, but in the hybrids only at saddles with a narrow gap. \"HSE06, relaxed\" is no single point, but has each structure converged again in HSE06. At each charge DFT relaxed starting structures about the site, and for a full shell that stayed there a learned potential proposed more. The lowest form at the site was taken, which needn't be the lowest in the cell. Where hops were searched, it then settled, step by step, into any lower minimum that it reaches with its electrons kept, either over less than 0.2 eV or, if that minimum is no hop away, by a way no higher than its lowest hop. Values are for the settled form unless they say otherwise. H was searched throughout one sphere, of radius 3.5 Å about an O, so its forms lie at different places. At +1 it's a hydroxyl. At −1 it was searched as H⁻ on metal, and separately as a hydroxyl beside two electrons that metals trap within 4.2 Å of the H, and a level takes the lower of those in each method unless it says otherwise. That second search mostly began by drawing two metals together as the O between them made way, or by making room for a lone pair on any Sn, Sb or Ge. It had no learned potential, hops or settling, so how fast its form arises is unknown, and charge 0 wasn't started from it. A formation energy has the Fermi level at the conduction edge, counts O from ½O₂ and H from ½H₂ at rest, and has Kumagai and Oba's correction for a charge's images. A level (q/q′) is the Fermi level at which those charges tie. Levels are counted from the same method's conduction edge in the perfect cell, with its atoms at rest, so a negative one is in the gap and a positive one in the band. That edge is at Γ, from a 2×2×2 mesh. Electrons that spread over more than a quarter of the atoms are the band's, and give no value. Atoms' shares and charges, lengths and harmonic wavenumbers are r²SCAN's. A free energy adds the ideal gas and three modes for each atom that comes or goes, and no other change in the film's vibrations or edges. To see whether the glass itself had relaxed, each full shell's form was undone, with any missing O put back in the best of up to 25 holes. A form one hop away wasn't, and may include such a gain. It's the end of one of the lowest few hops, and others may end lower. A metal counts as bonded to O and to H within 2.65 and 2.45 Å for In, 2.35 and 2.2 Å for Ga, 2.6 and 2.35 Å for Sn and 2.5 and 2.25 Å for Zn. A bond to O is broken or made if it passes that by 0.15 Å on both sides. Coordinates are in Å from the O, the vacant site, the H or the middle of two H.", "film's_making": "The film is modelled by 6 cubic and periodic cells of 145 atoms, with no surface and no hydrogen of their own. They're fully oxidised (In at +3, Ga at +3, Sn at +4, Zn at +2), so no cation dopes them, and they have no carriers. A learned potential cooled each from a melt, at 30 K/ps from 1,900 to 700 K, at no pressure. Its cations began mixed at random, and cells so small can't show whether they would separate. 1 more of this film's cells was dropped for beginning to crystallise. r²SCAN relaxed the cells to zero pressure, though a cube keeps a shear stress, mostly of 1 to 2 GPa, and aged them: it put a vacancy (neutral, and +2) or a proton at each O, or a hydride beside each metal atom, relaxed, undid that and relaxed again, and kept forms that were over 0.04 eV lower with no O–O or metal–metal bond. A wider search can still find lower ones. A sputtered or ALD film isn't made so, and its structure may differ.", "known_errors": "A random sample of defects was repeated, across some tens of amorphous oxides of In or Sn with various other cations. At the same structures, 34 r²SCAN levels differed in VASP by 0.03 eV, and 70 formation energies by 0.05 (root mean squares; 2 and 4% of the gap). From each method's conduction edge, 136 levels lay on average 0.53 eV higher in r²SCAN than in the RPA with G₀W₀'s edge, and 0.38 higher in HSE06 (20 and 14% of G₀W₀'s gap). DD-PBE0's and HISS's differed from the RPA's by 2 and 4% of it (root mean squares), though their gaps are 19 and 23% wider. None of those was a one-electron level, or that of a hydroxyl's own search. At 16 sites in ten oxides with other cations than In, Ga and Zn, about 50% more starts were added to r²SCAN's search for a hydroxyl at −1. Fourteen kept their energy within 0.05 eV. One came out 0.09 eV higher, and one 0.74 lower, which lowers its level by about a third of r²SCAN's gap. The following tests are of the same methods in amorphous In–Ga–Zn oxides. At 34 sites r²SCAN's search was repeated with twice the effort and another seed. Of their 60 forms, 49 kept their energy within 0.05 eV. Seven came out lower, by up to 0.4 eV (about 30% of r²SCAN's gap), and four higher, by up to 0.75. Forms in five compositions were relaxed again in cells eight times as large, in r²SCAN at the lower cutoff and with no new search. Some bare vacancies then gave their electrons to the band, and fell by 0.4 to 1.5 eV (30% of r²SCAN's gap or more), so the small cell can hold forms that a film wouldn't. They were all three neutral ones whose filled level lay within 0.3 eV of the conduction edge, three of 13 from there to 0.7, and seven of nine at +1 within 0.6, but none of 13 deeper forms. With electrons kept at the defect, 39 levels moved by 0.05 eV (root mean square; 4% of that gap), and 81 formation energies by 0.06, but 20 others, in which more than five atoms move over 0.5 Å, by 0.18 (15%). Those tests were made before the hydroxyl was searched at −1. With about twice the starts its energy stayed within 0.05 eV at 17 of 24 sites, fell at six, by up to 0.3 eV (about 25% of r²SCAN's gap), and rose at one, by 0.4. A site then also starts from the whole cell's other minima, which lowered about one in eight, by a median of 0.3 eV and up to 1.2. Others may be missed by as much. In cells eight times as large, 20 forms with two electrons trapped beside one H were relaxed again too. Five of the nine whose filled level lay over r²SCAN's conduction edge or within 0.3 eV of it gave them to the band, but none of 11 deeper ones. With their electrons kept, their levels moved by 0.05 eV (root mean square; 3% of r²SCAN's gap). With the hydroxyl, 13 r²SCAN levels differed in VASP by 0.02 eV (2% of the gap), and 11 lay on average 0.57 eV over the RPA's, HSE06's 0.36 over, DD-PBE0's 0.04 under and HISS's 0.06 over (19, 12, 1 and 2% of G₀W₀'s gap). The correction for images puts its whole charge at the H, which by a model of two point charges lowers its level by about 0.02 eV.", "lab_check": "Nothing that this method gives for defects in this film has been checked against measurements. Against six measured amorphous oxides with Sn or Mg, HSE06's gaps were on average 31% too narrow, and HISS's and DD-PBE0's 12 and 15% off (root mean squares). What follows is of the same method in oxides of In, Ga and Zn alone. We found no measured thermodynamic level or formation energy of this defect in an amorphous film, so those and their trends with composition are unchecked. r²SCAN and HSE06 make H a shallow donor in crystalline ZnO, In₂O₃ and β-Ga₂O₃, as H or muonium is observed to be, while DD-PBE0 and HISS put its (+1/−1) level 0.3 eV under β-Ga₂O₃'s conduction edge. In dense amorphous InGaZnO₄ each method makes the lowest H⁺ stabler than the lowest H⁻ up to the conduction edge, in all eight cells, and in HSE06 no neutral atom was stable at any of 58 sites, as measured carriers and muons imply. A hydroxyl beside two trapped electrons, which was searched after that check, is stabler than the cell's lowest H⁺ at the edge in one of them in DD-PBE0 and HISS, and in none in r²SCAN or HSE06. With no bar set, H⁻'s filled level there (at the 50 or so sites where it stood out from the valence band) was on average 27% shallower in HSE06 than a measured state that grows with H but may be OH's, and 3 to 6% deeper in HISS and DD-PBE0. Five of hydrogen's harmonic wavenumbers in crystalline ZnO and In₂O₃ were 5.3% from measured ones in r²SCAN (root mean square, with the stretches' anharmonicity taken out), which just misses our bar of 5%. HSE06's gap of amorphous InGaZnO₄ is 21% under measured ones, and DD-PBE0's and HISS's are 8 to 9% over.", "cell": {"atoms": "In20 Ga10 Sn10 Zn20 O85", "side_Å": 12.06, "film's_density_g/cm³": 6.36}, "site": "cell 2, site 144, an O that was chosen at random, apart from its cell's others", "cell's_gap_eV": {"r²SCAN": 0.99, "HSE06": 2.07, "DD-PBE0": 2.85, "HISS": 2.99, "HSE06, relaxed": 2.17}, "calculated_static_permittivity_in_the_correction": 14.9, "charges": [{"charge": "+1", "starting_structures": "55, of which 11 went to another place or bonding", "hydrogen_is": "a hydroxyl", "hydrogen": [{"nearest_O_Å": 0.974, "next_O_Å": 2.21, "between_those_O_Å": 2.73, "nearest_O's_metals": "Sn at 2.14 Å (6 O), In at 2.26 Å (6 O), Zn at 2.48 Å (5 O)", "Bader_charge_e": 0.59}], "from_the_chosen_site_Å": 2.39, "film's_change": {"furthest_move": "Zn by 0.83 Å", "move_over_0.5_Å": "1 Zn", "bonds_broken": "1 Zn–O", "bonds_made": "1 Zn–O"}, "atoms_within_3.5_Å_xyz": "H 0.00 0.00 0.00; O 0.84 0.48 0.14; O -0.13 -1.82 1.25; O -0.64 -0.94 -2.22; In 1.29 -0.56 2.09; Zn -0.72 1.02 -2.27; Sn 0.38 2.44 0.86; O -1.48 1.72 1.48; Zn 1.93 -0.54 -1.84; O -0.83 2.62 -0.89; In 0.55 -3.14 -0.22; O 1.19 1.16 -2.77; O 1.55 1.66 2.46; O 2.48 -2.19 -0.68; O -3.19 -0.18 -1.19", "H's_wavenumbers_cm⁻¹": [3621, 888, 786], "formation_energy_eV": {"r²SCAN": -0.97, "HSE06": -0.76, "DD-PBE0": -0.42, "HISS": -0.3, "HSE06, relaxed": -0.72}, "of_which_the_images'_correction_in_r²SCAN_eV": 0.09, "a_lower_form_one_hop_away": {"hop": "the proton moves to another O", "barrier_in_r²SCAN_eV": 0.42, "formation_energy_eV": {"r²SCAN": -1.15, "HSE06": -0.94, "DD-PBE0": -0.61, "HISS": -0.52, "HSE06, relaxed": -0.9}}, "to_add_for_a_free_energy_eV": {"for its H, against 0.05 bar of H₂": {"100 °C": 0.44, "250 °C": 0.57}}}, {"charge": "0", "searched_without": "any start from the hydroxyl beside trapped electrons, which with one electron may be a form too, and the lowest", "starting_structures": "2, of which 1 trapped their charge elsewhere in the film and 1 gave electrons to the conduction band", "no_form": "r²SCAN found none here, and the hybrids weren't tried."}, {"charge": "−1", "searched_as": "H⁻ on metal", "starting_structures": "45, of which 7 went to another place or bonding and 11 gave electrons to the conduction band", "hydrogen_is": "H on metal", "hydrogen": [{"nearest_O_Å": 2.361, "its_metals": "In at 1.87 Å (4 O), In at 2.16 Å (6 O)", "Bader_charge_e": -0.46}], "from_the_chosen_site_Å": 2.76, "film's_change": {"furthest_move": "O by 0.47 Å", "bonds_broken": "1 Zn–O", "bonds_made": "1 Zn–O"}, "atoms_within_3.5_Å_xyz": "H 0.00 0.00 0.00; In 0.28 -1.72 0.68; In -0.03 1.25 1.77; O 0.69 2.26 -0.06; In -2.22 -0.16 -1.14; O -1.54 -2.00 -0.35; O -0.95 -0.71 2.28; O 1.90 0.15 1.99; O 2.24 -1.96 -0.27; O -2.10 2.00 -0.82; O -1.04 -0.04 -2.85; Ga -0.52 2.92 -1.32; O 2.90 0.79 -1.49; In 3.41 -0.31 0.26; O -3.41 0.09 0.62", "H's_wavenumbers_cm⁻¹": [1385, 855, 642], "highest_filled_Kohn–Sham_level_with_over_8%_on_H,_where_near_or_over_the_valence_edge_eV": {"r²SCAN": -1.05, "HSE06": -1.89, "DD-PBE0": -2.6, "HISS": -2.69, "HSE06, relaxed": -1.81}, "formation_energy_eV": {"r²SCAN": 1.5, "HSE06": 1.36, "DD-PBE0": 1.02, "HISS": 0.98, "HSE06, relaxed": 1.3}, "of_which_the_images'_correction_in_r²SCAN_eV": 0.09, "to_add_for_a_free_energy_eV": {"for its H, against 0.05 bar of H₂": {"100 °C": 0.29, "250 °C": 0.41}}}, {"charge": "−1", "searched_as": "a hydroxyl beside two trapped electrons", "starting_structures": "125, of which 80 gave electrons to the conduction band, 11 went to another place or bonding and 6 trapped their charge elsewhere in the film", "hydrogen_is": "a hydroxyl", "hydrogen": [{"nearest_O_Å": 0.978, "next_O_Å": 2.06, "between_those_O_Å": 3.02, "nearest_O's_metals": "In at 2.22 Å (6 O), In at 2.27 Å (6 O), In at 2.34 Å (6 O)", "Bader_charge_e": 0.59}], "trapped_electrons": {"of_the_highest_filled_level": "Sn with 5 O has 20% (and gains 0.73 e)"}, "from_the_chosen_site_Å": 2.69, "film's_change": {"furthest_move": "O by 1.76 Å", "move_over_0.5_Å": "2 O", "bonds_broken": "1 Ga–O and 1 Sn–O", "bonds_made": "3 In–O and 1 Zn–O"}, "atoms_within_3.5_Å_xyz": "H 0.00 0.00 0.00; O -0.78 -0.23 0.54; O 1.86 0.20 -0.86; In -0.48 -2.35 1.28; In -0.85 0.60 2.60; Sn 1.78 2.17 -0.12; O 1.11 -0.45 2.59; O 1.41 -2.49 0.27; Zn 1.01 0.30 -2.67; In 2.66 -0.89 0.80; In -2.81 -0.61 -0.56; O 0.32 2.17 -2.06; Ga -1.34 2.49 -1.13; O -1.81 -0.61 -2.38; O -2.79 1.54 -0.49; O -2.25 -2.51 0.18", "H's_wavenumbers_cm⁻¹": [3480, 865, 817], "trapped_electrons'_Kohn–Sham_level_eV": {"r²SCAN": 0.51, "HSE06": 0.23, "DD-PBE0": -0.4, "HISS": 0.04, "HSE06, relaxed": -0.31}, "formation_energy_eV": {"r²SCAN": 1.19, "HSE06": 1.06, "DD-PBE0": 0.77, "HISS": 0.92, "HSE06, relaxed": 0.91}, "of_which_the_images'_correction_in_r²SCAN_eV": 0.07, "to_add_for_a_free_energy_eV": {"for its H, against 0.05 bar of H₂": {"100 °C": 0.44}}, "relaxed_at_+1,_in_r²SCAN_at_the_lower_cutoff": {"over_the_form_given_at_+1_eV": 0.86, "film's_furthest_atom_from_its_first_place_Å": 1.72}}], "level_(+1/−1)_from_the_conduction_edge_eV": {"r²SCAN": 1.08, "HSE06": 0.91, "DD-PBE0": 0.6, "HISS": 0.61, "HSE06, relaxed": 0.81}, "that_level_with_each_form_at_−1_eV": {"searched as H⁻ on metal": {"r²SCAN": 1.24, "HSE06": 1.06, "DD-PBE0": 0.72, "HISS": 0.64, "HSE06, relaxed": 1.01}, "searched as a hydroxyl beside two trapped electrons": {"r²SCAN": 1.08, "HSE06": 0.91, "DD-PBE0": 0.6, "HISS": 0.61, "HSE06, relaxed": 0.81}}, "that_level_with_the_lower_forms_one_hop_away_eV": {"r²SCAN": 1.17, "HSE06": 1.0, "DD-PBE0": 0.69, "HISS": 0.72, "HSE06, relaxed": 0.91}, "stable_charge_at_the_conduction_edge,_before_any_hop": {"r²SCAN": "+1", "HSE06": "+1", "DD-PBE0": "+1", "HISS": "+1", "HSE06, relaxed": "+1"}, "those_methods_agree_on_it": true, "notes": ["In the second form at −1, in r²SCAN, HSE06 and HISS, the highest filled level lies over the conduction edge or within 0.3 eV of it, so in a larger cell the band may take its electrons.", "In the second form at −1, the film doesn't go back once the defect is undone, but in r²SCAN stays 1.15 eV over where it began."], "note_on_the_runs": "A run of rough relaxations has up to four, with the time of all and the steps of the longest.", "run_times": ["rough r²SCAN relaxations of a search, in our DFT code, 65 runs (145 to 146 atoms): 69 to 1,443 s each on 4 vCPUs (AMD EPYC, Intel Xeon).", "relaxations with a learned potential, and not DFT, 2 runs (146 atoms): 6 to 9 s each on one shared H100.", "r²SCAN relaxation and single point, in our DFT code, 5 runs (145 to 146 atoms): 214 to 258 s each on 8 vCPUs (AMD EPYC, Intel Xeon).", "single points in HSE06, DD-PBE0, HISS, with the search for lower states, in our DFT code, 4 runs (145 to 146 atoms): 37 to 40 s each on one H100.", "HSE06 relaxation and single point, in our DFT code, 4 runs (145 to 146 atoms): 22 to 27 s each on one H100.", "r²SCAN force constants by finite differences, in our DFT code, 3 runs (146 atoms): 174 to 391 s each on 8 vCPUs (AMD EPYC).", "the molecule H₂ in each method, in our DFT code (2 atoms): 61 s on one H200.", "single points in r²SCAN, HSE06, DD-PBE0, HISS, with the search for lower states, in our DFT code (145 atoms): 93 s on one H100.", "single points in HSE06, with the search for lower states, in our DFT code (145 atoms): 31 s on one H100."]}